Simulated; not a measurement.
{"formula": "Bi3ScS6", "space_group": "R-3", "property": "spin–orbit splittings at the band edges", "method": {"name": "r²SCAN with spin–orbit coupling", "program": "dft", "known_error": "In our tests on 11 semiconductors with no atom heavier than tellurium, r²SCAN's split-off energies were typically 5% under the measured ones (in Carrier and Wei, arXiv:cond-mat/0403409), while its gaps are usually too narrow, and its spin splittings have had only one test against measurement (Sakano et al., arXiv:1205.3005)."}, "notes": ["The bands, and so the gap, were made self-consistent with spin–orbit coupling, with no atom moved.", "The crystal has an inversion, which with time reversal keeps every level twofold, so no band's spins are split.", "Coordinates of k are in the reciprocal axes of the conventional cell.", "The remaining notes are on the crystal's structure and ground state.", "Without spin–orbit coupling, the gap in r²SCAN+rVV10 of a compound of Pb, Bi or Po can be far wider than the real one, as it is in PbTe and Bi₂Te₃.", "With spin–orbit coupling a gap in r²SCAN+rVV10 is usually too narrow, so it needn't be nearer the real one than the gap without."], "structure": {"cell": {"a": 11.742, "c": 13.084}, "sites": [["Bi", "18f", 0.0562, 0.2656, 0.1986], ["Sc", "3a", 0, 0, 0], ["Sc", "3b", 0, 0, 0.5], ["S", "18f", 0.0297, 0.1985, 0.3957], ["S", "18f", 0.0323, 0.1896, 0.8828]], "relaxed_in": "r²SCAN+rVV10", "starting_structure": "a calculated one from the Alexandria database"}, "values": {"r²SCAN_gap_without_the_coupling_eV": 1.96, "r²SCAN_gap_with_the_coupling_eV": 1.44, "valence_top_at": "near k = (0.04, 0.17, 0.56)", "conduction_bottom_at": "near k = (0, 0, 0.5)", "valence_spin_splitting_meV": 0, "valence_spin_splitting_coefficient_α_eV_Å": 0, "conduction_spin_splitting_meV": 0, "conduction_spin_splitting_coefficient_α_eV_Å": 0}, "ground_state": {"method": "r²SCAN+rVV10", "program": "dft", "energy_above_hull_meV_per_atom": 62, "magnetic_order": "none"}, "notes_on_the_results": {"notes": ["Without the coupling, neither edge is a threefold level that lies clear of the other bands, so no split-off energy is given."]}, "run_times": {"this_property": ["r²SCAN single point, 2 runs (20 atoms): 5 s (3×3×3 k-mesh) and 9 s (81 k-points) on 4 vCPUs (AMD EPYC 9R45).", "r²SCAN single point with band energies (20 atoms, 3×3×3 k-mesh, bands at 48 k-points): 3 s on one H100 GPU.", "r²SCAN single point with band energies, 2 runs (20 atoms, 3×3×3 k-mesh): 13 s (bands at 19 k-points) and 81 s (bands at 31 k-points) on 4 vCPUs (AMD EPYC).", "r²SCAN+SOC single point with band energies (20 atoms, 3×3×3 k-mesh, with a search for the band edges over many further k-points): 21 s on 16 vCPUs (AMD EPYC).", "Together these used 13 vCPU-minutes and 3 s of an H100."]}}